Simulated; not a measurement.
{"formula": "Ba2MgPt4In3", "space_group": "P-4m2", "property": "plasma frequency and Fermi velocity", "method": {"name": "r²SCAN", "program": "The DFT code and BoltzTraP2 26.3.1", "known_error": "In our tests on 28 metals, its plasma frequencies missed the measured ones by 13% in the median and were mostly too high, most of all in the magnets Fe and FeSn, at 1.7 and 2.6 times the measured."}, "notes": ["BoltzTraP2 interpolated the bands from 93 irreducible k-points. The sums over the Fermi surface are at 300 K, without spin–orbit coupling. The plasma frequency is Drude's, unscreened. All electrons are taken to have one mean free path λ, which isn't calculated. Correlations that make electrons heavier are left out."], "structure": {"cell": {"a": 4.758, "c": 10.724}, "sites": [["Ba", "2g", 0, 0.5, 0.262], ["Mg", "1a", 0, 0, 0], ["Pt", "1c", 0.5, 0.5, 0.5], ["Pt", "1d", 0, 0, 0.5], ["Pt", "2g", 0, 0.5, 0.8735], ["In", "1b", 0.5, 0.5, 0], ["In", "2g", 0, 0.5, 0.6203]], "relaxed_in": "r²SCAN", "starting_structure": "a calculated one from the Alexandria database"}, "values": {"plasma_frequency_eV": 4.33, "rms_fermi_velocity_1e5_m_per_s": 6.13, "resistivity_times_mean_free_path_1e-16_ohm_m2": 16.8, "lowest_plasma_frequency_eV": 3.48, "highest_plasma_frequency_eV": 4.69, "resistivity_times_mean_free_path_along_best_axis_1e-16_ohm_m2": 14.0, "resistivity_times_mean_free_path_along_worst_axis_1e-16_ohm_m2": 27.7}, "ground_state": {"method": "r²SCAN", "program": "dft", "energy_above_hull_meV_per_atom": 48, "magnetic_order": "none"}, "notes_on_the_results": {"notes": ["The plasma frequency is 4.69 eV in the ab plane and 3.48 along c, with a root mean square of 4.33. On their own k-mesh, these sums have 0.46 states per eV and atom at the Fermi level.", "The resistivity times λ is 14.0 × 10⁻¹⁶ Ω m² in the ab plane and 27.7 along c, with a harmonic mean of 16.8."]}, "run_times": {"this_property": ["r²SCAN single point with band energies (10 atoms, 192 k-points, bands at 40 k-points): 29 s on 4 vCPUs (AMD EPYC).", "r²SCAN single point with band energies, 2 runs (10 atoms, 192 k-points): 16 s (bands at 93 k-points) and 43 s (bands at 320 k-points) on 16 vCPUs (AMD EPYC).", "BoltzTraP2, band interpolation and Boltzmann transport, 2 runs (10 atoms, 9 bands): 5 s (40 irreducible k-points) and 7 s (93 irreducible k-points) on 4 vCPUs (AMD EPYC).", "Together these used 18 vCPU-minutes."]}}